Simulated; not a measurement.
{"formula": "Ca2ScSbO6", "space_group": "C2/m", "property": "Bader charges", "method": {"name": "r²SCAN, with Bader's analysis of the density", "program": "our DFT code", "known_error": "In our tests on over 100 crystals, our DFT code's and VASP's mean charges of an element differed by 0.01 e in the median, and by about 0.3 e at most, in perchlorates, where our DFT code's match a calculation with all the electrons."}, "notes": ["A Bader charge is not an oxidation state: in a salt it's usually smaller, and in an alloy it also counts how the atoms share the space.", "Our own script averages the atoms' charges, and gives any maximum of the density on a bond between two like atoms of a non-metal or metalloid to those atoms.", "The values leave out spin–orbit coupling.", "The remaining notes are on the crystal's structure and ground state.", "The gap in r²SCAN is typically 20 to 30% too narrow, by our tests."], "caution": "The crystal's structure or ground state is in some doubt; see the notes after the results.", "structure": {"cell": {"a": 9.606, "b": 5.604, "c": 5.577, "beta": 125.1}, "sites": [["Ca", "4i", 0.2486, 0, 0.7295], ["Sc", "2a", 0, 0, 0], ["Sb", "2d", 0, 0.5, 0.5], ["O", "4i", 0.2584, 0, 0.1559], ["O", "8j", 0.0569, 0.2547, 0.315]], "relaxed_in": "r²SCAN", "starting_structure": "a calculated one from the Alexandria database"}, "values": {"mean_charges_e": {"Ca": 1.61, "Sc": 2.11, "Sb": 3.08, "O": -1.4}, "mean_basin_volumes_Å3": {"Ca": 12.0, "Sc": 8.1, "Sb": 8.6, "O": 13.7}}, "ground_state": {"method": "r²SCAN", "program": "our DFT code", "energy_above_hull_meV_per_atom": 23, "magnetic_order": "none"}, "notes_on_the_results": {"notes": ["The remaining notes are on the crystal's structure and ground state.", "The crystal lies 23 meV per atom above another structure of this formula, one from the Materials Project in space group P2_1/c."]}, "run_times": {"this_property": ["Our DFT code, r²SCAN single point with Bader charges (10 atoms, 300 k-points): 19 s on 4 vCPUs (AMD EPYC)."]}}